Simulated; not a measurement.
{"formula": "Ba6SrZr(BO3)6", "space_group": "R-3", "property": "point defect", "of": {"defect": "Al on Zr's site"}, "method": {"name": "r²SCAN supercell at one k-point, searched from several starting structures in PBEsol, relaxed in VASP, given its energies by single points in our DFT code, corrected for its size, and set against HSE06's band edges", "program": "VASP 6.6.1 for the supercells' structures, with our DFT code for their energies, our DFT code for the band edges and the permittivity, and pydefect 0.10.1 for the correction", "known_error": "Twenty-four acceptors' levels were 0.26 eV from measured ones on average, and mostly too deep, and localised holes were up to 0.8 eV too deep; formation energies were 0.5 eV off for Schottky and Frenkel pairs, nearly all in halides, and a like calculation of neutral oxygen vacancies was 0.8 eV off. All those tests but the oxygen vacancies' had VASP's energies for the supercells, and not our DFT code's. The cells weren't relaxed again in our DFT code, which would usually change the energies only slightly. A capture's relaxation and emission peak are more sensitive to that."}, "notes": ["Charges from +1 to −1 were calculated, in a supercell of 64 atoms whose images lie 9.9 Å apart. There, at one mean-value k-point, away from Γ, VASP relaxed eight defect structures with PBEsol, and then, with r²SCAN, the best at each charge that the defect held. A relaxation stops, often at its first step in the second functional, once it is predicted to gain under 4 meV more in the first or 8 meV in the second, and that gain is counted. One that runs out of steps may have up to 50 meV left. The size correction (after Kumagai and Oba) uses a static permittivity of 11.6 to 12.1 by axis.", "The remaining notes are on the crystal's structure and ground state.", "The gap in r²SCAN is typically 20 to 30% too narrow, by our tests."], "caution": "Some of these results are doubtful; see the notes after them.", "values": {"host_band_gap_eV": 5.88, "stable_charges": [0, -1], "further_charges_may_be_stable": true, "transition_levels": [{"charges": "0/-1", "above_valence_band_eV": 1.51, "below_conduction_band_eV": 4.36, "kind": "hole localised at the defect"}], "formation_energy_with_fermi_level_at_valence_band_top_eV": {"0": 0.48, "-1": 2.0}, "formation_energy_with_fermi_level_in_mid_gap_eV": -0.94, "growth_for_these_energies": {"favours_the_defect": "most", "chemical_potentials_from_elements_at_0_K_eV": {"Al": -6.74, "Zr": -9.9}, "in_equilibrium_with": ["O₂ gas at 1000 K and 1 bar", "solid Ba₃(BO₃)₂ from our own calculations", "solid Ba₈Al₁₀O₅(BO₃)₁₂ from the Materials Project", "solid BaSrB₂O₅ (structure by analogy)"]}, "unpaired_electrons": {"0": 1, "-1": 0}, "capture_of_a_carrier": {"charge_before": 0, "captures": "electron", "zero_phonon_line_eV": 4.36, "relaxation_energy_eV": 1.22, "mean_phonon_energy_meV": 79, "huang_rhys_factor": 15.5, "classical_barrier_to_nonradiative_capture_eV": 2.02, "emission_peak_if_radiative_eV": 3.14, "emission_width_at_300_K_eV": 0.77}}, "structure": {"cell": {"a": 12.982, "c": 9.627}, "sites": [["Ba", "18f", 0.0371, 0.4678, 0.3092], ["Sr", "3a", 0, 0, 0], ["Zr", "3b", 0, 0, 0.5], ["B", "18f", 0.0596, 0.1925, 0.2433], ["O", "18f", 0.0092, 0.2575, 0.1995], ["O", "18f", 0.0377, 0.8692, 0.1605], ["O", "18f", 0.0423, 0.1517, 0.3822]], "relaxed_in": "r²SCAN", "starting_structure": "a calculated one from the Materials Cloud three-dimensional crystals database, as copied in the data set Massive Atomic Diversity"}, "ground_state": {"method": "r²SCAN", "program": "our DFT code", "energy_above_hull_meV_per_atom": 0, "magnetic_order": "none"}, "notes_on_the_results": {"notes": ["Aligned by the mean electrostatic potential, HSE06's valence-band top lies 0.82 eV below r²SCAN's, and its conduction-band bottom 0.39 eV above r²SCAN's, whose gap is 4.66 eV with the supercell's settings. Unless it is said below, a deep level stays put while those edges move, so its depth changes by that edge's shift.", "The formation energies and levels are from single points in our DFT code with r²SCAN, at the same k-point, on the structures that VASP relaxed: the perfect cell's and the defect's at charges of +1, 0 and −1, and also as the trapped hole distorts it. The elements' energies are our DFT code's too, as the chemical potentials are. The structures, the spins, the orbitals that decide which states count and the relaxation that follows a capture are VASP's. So are r²SCAN's own gap and band edges above, and the energy by which the perfect crystal traps a carrier, which therefore compares only roughly with the energies here.", "At the level (0/−1) the hole is localised on a pair of O that were 2.40 Å apart. Its energy is taken from the orbital that it empties, in the distorted cell with that orbital filled, since r²SCAN would spread it out, and moves with the valence-band top from r²SCAN to HSE06. It isn't known whether the defect can turn positive, since no starting structure put a second hole into the first one's distortion.", "At a charge of −1, it has 6 O at 1.95 Å, where Zr had 6 O at 2.09 Å. At a charge of 0 the defect has the localised hole. It is shared by two O, which close from 2.40 to 2.21 Å and hold 47% and 43% of its orbital.", "At a charge of 0 the defect can capture an electron from the conduction-band bottom, which frees 4.36 eV. The atoms then move, by 3.2 amu^½ Å in mass-weighted distance, and give 1.22 eV to phonons, so the emission peaks at 3.14 eV. Of that relaxation, 0.39 eV is the correction for the cell's size, mostly for the ions' polarisation beyond it. The motion and its forces are only those within the cell. By the forces that set off that motion, the phonons' mean energy is 79 meV, and so the Huang–Rhys factor is 15. That makes the band 0.73 eV wide at half its height in the cold, and 0.77 eV at 300 K. The two states' parabolas cross 2.0 eV up, which is the classical barrier to capture without light. Any error in HSE06's gap passes into these energies. Stiff modes rule the phonons' mean energy, so the Huang–Rhys factor is a lower bound. The electron is taken from its band's edge, though by this method it first traps itself in this crystal, by 1.08 eV, which would lower the zero-phonon line by as much. In our tests in GaN, this method's emission peaks were 0.15 to 0.9 eV too low.", "By this method a hole also traps itself in the perfect crystal, by 0.92 eV, so no more than the rest of its depth binds it to the defect.", "O₂ is taken as no richer than at 1000 K and 1 bar, and all else is at 0 K. With the Fermi level less than 3.88 eV below the conduction-band bottom its energy is below zero, so it would form until it had pushed the Fermi level back.", "Only the nearest neighbours are listed, so longer bonds may be left out. HSE06 often makes so wide a gap too narrow, by a few tenths of an eV or, in the widest, by over 2 eV, so levels may lie further from one edge or both than is given, and one just inside the true gap may be missed. The edges' error also passes into the formation energies of charged states, and of those with a shallow or localised carrier."]}, "run_times": {"this_property": ["Our DFT code, r²SCAN single point, 6 runs: from 8 s (32 atoms, 3×3×3 k-mesh) to 86 s (64 atoms, 1 k-point, spin-polarised) on 4 vCPUs, summing to 4.2 min.", "Our DFT code, HSE06 single point with band energies (32 atoms, 3×3×3 k-mesh, bands at 2 k-points): 2.4 min on 16 vCPUs (AMD EPYC).", "Our DFT code, r²SCAN single point with band energies (32 atoms, 54 k-points, bands at 4 k-points): 21 s on 4 vCPUs (Intel Xeon 6975P-C).", "Our DFT code, r²SCAN DFPT Γ-point phonons, permittivity and Born charges with their ground state (32 atoms, 3×3×3 k-mesh, further k-points of its own for the field's response): 65 s on 16 vCPUs (AMD EPYC).", "pydefect, finite-size charge corrections, 14 runs: 2 to 4 s each on 4 vCPUs (AMD EPYC), summing to 36 s.", "Our DFT code, r²SCAN single point with band energies (32 atoms, 54 k-points, bands at 12 k-points): 68 s on 4 vCPUs (Intel Xeon).", "Its runs, timed or not, include those on the perfect crystal, and any on an element, but not those behind its hull of competing phases."]}}